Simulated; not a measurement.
{"formula": "Ca2MnTaO6", "space_group": "P2_1/m", "property": "lattice thermal conductivity", "of": {"temperature_K": 300}, "method": {"name": "the phonons' Boltzmann equation with three-phonon, four-phonon and isotope scattering but none by spins, and wave-like tunnelling between branches, on forces from r²SCAN+U", "program": "The DFT code, phono3py 4.13 and FourPhonon 1.3, with our own scripts for the force constants", "known_error": "In our test of r²SCAN near 300 K on 44 crystals that are bonded in three dimensions, it lay typically 13% above single crystals' measured values and 50% above polycrystals', and one in ten was off by a factor of 2. None of those was a metal or a magnet, or held hydrogen."}, "notes": ["The crystal is taken as perfectly ordered, and any mixing of its elements on one kind of site, as in a solid solution, would usually lower the conductivity, and greatly if their masses differ widely.", "The conductivity is a mean over directions, for the perfect lattice as it is at 0 K, whether or not that survives to this temperature.", "The force constants were fitted to the forces in 36 randomly displaced supercells, with Born charges found by perturbation theory with PBEsol+U, on the crystal as relaxed in that, with a U of 3.9 eV on Mn.", "The forces are those of the antiferromagnetic state that was calculated, at 0 K. Heat that the spins carry is left out, and so is their scattering of phonons. That scattering would lower the lattice's part, above all where the spins are disordered. In our test at 300 K, MnF₂, MnO and MnTe, and NiO and Fe₂O₃ with a U, came out at 0.7 to 1.4 times their measured conductivities, but Cr₂O₃ at 3.4 times.", "The strongest bonds set the cubic forces' share, which says little of a loosely held atom.", "The carriers' medians are weighted by the heat that each mode carries, and that of the free path needn't be the product of the other two. These medians follow whichever modes still carry the heat, so more scattering can raise them.", "Branches are counted from the lowest at each wavevector.", "The phonons' mesh has 315 wavevectors, and a listed mode's share of the heat is that of all its equivalent wavevectors together. The modes nearest Γ also stand for the longer waves that the mesh misses, so their shares, and those of the lowest frequencies, depend on the mesh.", "Tunnelling between branches is in the conductivity, and is left out of the shares of the heat and of the medians.", "The grains' walls are taken to scatter every phonon. The values by axis within one grain have the bulk crystal's tunnelling.", "The heat capacity and the diffusivity too are the vibrations' alone.", "Wavevectors q are in the reciprocal axes of the conventional cell.", "The values leave out spin–orbit coupling.", "The remaining notes are on the crystal's structure and ground state.", "A real form can lie above another if it is made at high pressure or temperature. DFT can also misrank two forms, as r²SCAN puts rutile above anatase, and hcp Co above bcc.", "In our tests on oxides, the gap in r²SCAN with a U missed measured ones by 0.5 eV on average, and was about as often too wide as too narrow.", "r²SCAN+U can choose the wrong magnetic order, or give one to a crystal that really has none."], "caution": "The crystal's structure or ground state is in some doubt; see the notes after the results.", "values": {"conductivity_W_per_m_K": 4.8, "conductivity_by_axis_W_per_m_K": {"a": 4.5, "b": 5.6, "c": 4.2}, "principal_conductivities_W_per_m_K": [3.5, 5.3, 5.6], "isotopically_pure_conductivity_W_per_m_K": 4.8, "conductivity_in_100_nm_grains_W_per_m_K": 3.6, "conductivity_by_axis_within_one_100_nm_grain_W_per_m_K": {"a": 3.4, "b": 4.3, "c": 3.2}, "frequency_below_which_heat_is_carried_in_100_nm_grains_cm-1": {"50%": 87, "90%": 339}, "percent_of_heat_by_the_lowest_three_branches_in_100_nm_grains": 61, "lattice_thermal_diffusivity_mm2_per_s": 1.7, "isochoric_heat_capacity_MJ_per_m3_K": 2.77, "heat_carriers": {"median_free_path_nm": 25, "median_speed_km_per_s": 3.2, "median_lifetime_ps": 6.8, "percent_of_heat_capacity_that_carries_half_the_heat": 0.69}, "frequency_below_which_heat_is_carried_cm-1": {"50%": 75, "90%": 286}, "percent_of_heat_by_frequency_cm-1": {"0 to 50": 27, "50 to 100": 42, "100 to 150": 11, "150 to 200": 6, "200 to 250": 3, "250 to 300": 2, "300 to 350": 3, "350 to 400": 2, "over 400": 5}, "percent_of_heat_by_branch": {"1": 19, "2": 25, "3": 27, "4": 2, "5": 3, "6": 2, "7 to 60": 23}, "modes_that_carry_the_most_heat": [{"branch": 3, "at": "q = (1/9, 0, 0)", "equivalent_wavevectors": 2, "frequency_cm-1": 46, "speed_km_per_s": 6.7, "lifetime_ps": 28, "percent_of_heat": 4.8}, {"branch": 3, "at": "q = (0, 0, 1/7)", "equivalent_wavevectors": 2, "frequency_cm-1": 56, "speed_km_per_s": 6.4, "lifetime_ps": 17, "percent_of_heat": 3.6}, {"branch": 3, "at": "q = (0, 1/5, 0)", "equivalent_wavevectors": 2, "frequency_cm-1": 62, "speed_km_per_s": 6.8, "lifetime_ps": 12, "percent_of_heat": 3.2}, {"branch": 3, "at": "q = (0, 1/5, 1/7)", "equivalent_wavevectors": 4, "frequency_cm-1": 83, "speed_km_per_s": 6.3, "lifetime_ps": 8.5, "percent_of_heat": 2.9}, {"branch": 3, "at": "q = (1/9, 1/5, 0)", "equivalent_wavevectors": 4, "frequency_cm-1": 75, "speed_km_per_s": 6.3, "lifetime_ps": 8.0, "percent_of_heat": 2.7}, {"branch": 2, "at": "q = (1/9, 0, 0)", "equivalent_wavevectors": 2, "frequency_cm-1": 27, "speed_km_per_s": 3.8, "lifetime_ps": 41, "percent_of_heat": 2.3}, {"branch": 2, "at": "q = (0, 0, 1/7)", "equivalent_wavevectors": 2, "frequency_cm-1": 34, "speed_km_per_s": 3.9, "lifetime_ps": 28, "percent_of_heat": 2.2}, {"branch": 2, "at": "q = (0, 1/5, 0)", "equivalent_wavevectors": 2, "frequency_cm-1": 36, "speed_km_per_s": 4.0, "lifetime_ps": 22, "percent_of_heat": 2.0}], "heat_capacity_weighted_anharmonic_linewidth_percent_of_frequency": 2.2, "cubic_forces_at_classical_thermal_displacements_percent_of_harmonic": 15, "four_phonon_percent_of_heat_carrying_phonons_scattering": 6, "tunnelling_percent_of_conductivity": 12}, "structure": {"cell": {"a": 5.46, "b": 7.622, "c": 5.68, "beta": 94.12}, "sites": [["Ca", "2e", 0.0058, 0.25, 0.4323], ["Ca", "2e", 0.4818, 0.25, 0.9527], ["Mn", "2a", 0, 0, 0], ["Ta", "2d", 0.5, 0, 0.5], ["O", "2e", 0.5976, 0.25, 0.5288], ["O", "2e", 0.9078, 0.25, 0.0242], ["O", "4f", 0.2193, 0.0476, 0.6855], ["O", "4f", 0.296, 0.0481, 0.2025]], "relaxed_in": "r²SCAN+U (U = 1.7 eV on Mn)", "starting_structure": "a calculated one from the Materials Project"}, "ground_state": {"method": "r²SCAN+U", "program": "dft", "energy_above_hull_meV_per_atom": 13, "magnetic_order": "antiferromagnetic"}, "notes_on_the_results": {"notes": ["The direction of the lowest principal value lies 39° from c.", "The conductivity would be 6% higher without four-phonon scattering, and unchanged in the relaxation-time approximation.", "Our own correction for the longest sound waves, which phono3py's mesh samples poorly, gives 14% of the conductivity.", "Tunnelling isn't calculated again for the mean values without four-phonon scattering, with one isotope of each element and in grains, but is held at 0.58 W/(m K).", "By the fitted force constants, the lowest optical mode at Γ is 107 cm⁻¹, with 54% of its kinetic energy on Ta, 17% on O, 16% on Ca and 13% on Mn; and the lowest mode of the waves that double the cell, at q = (0, 1/2, 0), is 76 cm⁻¹, moving the atoms mostly along a, with 49% of its kinetic energy on Ta, 22% on O, 17% on Ca and 12% on Mn.", "A separate calculation of its harmonic spectrum, by frozen waves, found no imaginary mode at its own wavevectors.", "The remaining notes are on the crystal's structure and ground state.", "The crystal lies 13 meV per atom above another structure of this formula, one built by analogy with a form of Ca₂CrTaO₆, in space group P-1."]}, "run_times": {"this_property": ["Drawing of randomly displaced supercells: 3 s on 4 vCPUs (AMD EPYC).", "r²SCAN+U single point, 40 runs (spin-polarised): from 84 s (160 atoms, 4 k-points) to 9.6 min (200 atoms, 12 k-points) on 16 vCPUs, summing to 2.0 h.", "PBEsol+U single point, 3 runs (40 atoms, spin-polarised): from 13 s (24 k-points) to 33 s (105 k-points) on 16 vCPUs (AMD EPYC), summing to 60 s.", "PBEsol+U search for the lowest filling of the orbitals (40 atoms, 6 k-points, spin-polarised, light settings): 11 s on 4 vCPUs (AMD EPYC).", "PBEsol+U relaxation (40 atoms, 40 k-points, spin-polarised, 6 steps): 35 s on 16 vCPUs (AMD EPYC).", "PBEsol+U single point with band energies, 3 runs (40 atoms, 105 k-points, spin-polarised): from 49 s (bands at 39 k-points) to 86 s (bands at 47 k-points) on 16 vCPUs (AMD EPYC), summing to 3.5 min.", "PBEsol+U DFPT permittivity and Born charges with their ground state (40 atoms, 48 k-points, 192-point k-mesh for the field's response in a reduced basis, spin-polarised): 12 min on 32 vCPUs (AMD EPYC).", "phono3py and FourPhonon, phonon Boltzmann transport with three-phonon scattering and randomly sampled four-phonon processes, after a fit of force constants to given forces (20 atoms, 315 three-phonon q-points): 11 min on 16 vCPUs (AMD EPYC).", "Together these used 43 vCPU-hours."]}}